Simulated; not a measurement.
{"subject": "Diffusion of one Pd adatom at a B step (with a triangular microfacet) of Mg(0001)", "series": ["Adatoms at a B step (with a triangular microfacet) of Mg(0001), in which the adatom changes", "Pd adatoms at a B step (with a triangular microfacet) of metals' close-packed faces, in which the substrate's metal changes"], "substrate": "The cell has Mg₁₀₈ and one adatom, in 9.53 × 22.60 Å at 90°, and is 26.6 Å high. It was cut from the hcp crystal (a = 3.177 Å in r²SCAN+rVV10, and r²SCAN+rVV10's c/a of 1.618), with close-packed rows along x, and its lowest 54 atoms are held. The slab is the vicinal (1 0 -1 8) face, whose straight steps have no kinks and lie only four or five rows apart. The clean slab was relaxed in each semilocal method, also from one random shake, which found nothing lower by over 0.02 eV. No other reconstruction was tried, whatever the real face does.", "method": {"r²SCAN+rVV10": "Plane-wave PAW in the DFT code, with a cutoff of 450 eV (the middle of a smooth one), 4 × 2 k-points shifted off Γ, Gaussian smearing of 0.15 eV extrapolated to zero, and a dipole correction. Sites and saddles were run without spin, unless a test of each found a lower magnetic state. Each site and saddle is converged to 0.03 eV/Å on DFT's own forces, and each saddle's DFT curvature along its path is negative or nearly zero, unless a doubt says otherwise. Forces had an SCF tolerance of 1e-6 eV an atom, which is looser than the default. Each energy had the default, and the program's search for lower electronic states.", "PBEsol": "Converged in the same way at its own lattice constant (-0.0%), with a cutoff of 420 eV. r²SCAN+rVV10's points didn't give its barriers, so it had a search of its own, from those paths.", "RPBE": "Converged in the same way at its own lattice constant (+1.7%), with a cutoff of 420 eV. Its points began at r²SCAN+rVV10's, and it had no search of its own for other sites or paths.", "search": "The learned potential PET-MAD-S v1.6.0, corrected to this case's 37 r²SCAN+rVV10 points, proposed the structures. From 23 unlike places it found 7 sites and traced 6 paths between sites, and 2 exchanges with one surface atom, of which DFT followed the lowest if it came within about 0.6 eV of the hops. Every energy here is DFT's, but which sites a saddle joins, and the stability of each point in other directions, rest on that corrected potential.", "left_out": "The energies have no zero-point or thermal part, and no spin–orbit coupling. The cell is neutral, and the surface has no defects but those named."}, "known_errors": ["Against 5 measured barriers along steps, r²SCAN+rVV10's median error is 35% (0.27 eV), and against 10 measured Ehrlich–Schwoebel barriers it is 0.15 eV (120% of their mean size), with 0.68 eV the worst. PBEsol's are 39% and 136%, and RPBE's 30% and 98%. Always guessing the median measured value would err by 18% and 0.05 eV (44%), so both miss our marks. It was noticed afterwards that one measured descent probably counts from a trap at the step's brink. Counted so, r²SCAN+rVV10's median error falls to 0.10 eV (85%), which still misses. Real steps have kinks, at which descent can be easier. On flat faces, mostly of metals, r²SCAN+rVV10's barriers have a median error of 26% against 87 measurements, which misses our mark of 20%.", "Against 26 measured adsorption energies of metal atoms, nearly all on metals, r²SCAN+rVV10's median error is 26% (0.53 eV; always guessing the measured median gives 15%), and it binds too strongly in 21. That misses our mark of 10%.", "A harder search from other starts, begun on another potential, was made for 7 random cases of this sort (1 slower one had not ended, and may do worse). It changed none of 27 barriers by over 0.03 eV, and 1 more had a value in only one of the searches. Rearranged structures are only met by chance, and it met one over 0.1 eV below the usual search's lowest in none of those cases.", "In 4 random cases at steps, one more layer with a finer k-mesh and more vacuum changed barriers by a mean of 0.02 eV (4% of their mean size) and at most 0.05 eV, and adsorption energies by a mean of 0.01 eV (1% or less of their mean size) and at most 0.01 eV. It changed one case's Ehrlich–Schwoebel barriers by more, from +0.09 to -0.06 eV by a hop, and from -0.07 to -0.16 by exchange. Wider terraces weren't tried. "], "meanings": "An adsorption energy is from the clean slab and the free atom, and is negative where the atom binds. The terrace's hop runs along the step, between the first and second rows behind the edge's own. A barrier for descending counts from the lowest site at the brink, or from the terrace's if the brink has none. An Ehrlich–Schwoebel barrier is the descent's saddle less that of the terrace's hop. In an exchange the adatom takes the place of an atom of the edge, and pushes it out to the step's foot. Exchange on the terrace and along the foot isn't covered, though on some (100) faces it is the terrace's easier move. Here the descents count from the brink in r²SCAN+rVV10 and RPBE, but from the terrace in PBEsol, so those barriers aren't like for like.", "doubts": ["Some of these results are doubtful; see the notes after them."], "energies_eV": {"barrier for hopping on the terrace": {"r²SCAN+rVV10": 0.093, "PBEsol": 0.126, "RPBE": 0.072}, "barrier for hopping along the step's foot": {"r²SCAN+rVV10": 0.306, "PBEsol": 0.336, "RPBE": 0.296}, "barrier for descending by a hop": {"r²SCAN+rVV10": 0.869, "PBEsol": 0.683, "RPBE": 0.713}, "Ehrlich–Schwoebel barrier, by a hop": {"r²SCAN+rVV10": 0.631, "PBEsol": 0.556, "RPBE": 0.514}, "barrier for descending by exchange": {"r²SCAN+rVV10": 0.007, "RPBE": 0.021}, "Ehrlich–Schwoebel barrier, by exchange": {"r²SCAN+rVV10": -0.231, "RPBE": -0.178}, "energy at the step's foot, from the terrace": {"r²SCAN+rVV10": -0.926, "PBEsol": -0.917, "RPBE": -0.746}, "adsorption energy at the step's foot": {"r²SCAN+rVV10": -4.89, "PBEsol": -4.974, "RPBE": -3.937}, "adsorption energy in the rearranged structure": {"r²SCAN+rVV10": -5.394}}, "not_found": ["The barrier for descending by exchange isn't given in PBEsol. Its saddle lies 0.07 eV above the lowest site, but it begins at another site, and in PBEsol the lowest way to there that was traced takes about 0.13 eV."], "agreement_between_methods": ["The barrier for hopping along the step's foot spans 0.040 eV among these 3 methods, or 13% of their mean size.", "The adsorption energy at the step's foot spans 1.037 eV among these 3 methods, or 23% of their mean size.", "Of descent by a hop and descent by exchange, descent by exchange is lower in r²SCAN+rVV10 and RPBE.", "They agree on the sign of each energy that more than one of them gives."], "rates_per_second": {"about": "At 25, 100, 250 and 400 °C, for crossing one copy of that saddle from the site that its barrier counts from, by transition-state theory with no tunnelling or recrossing. Every method takes r²SCAN+rVV10's prefactors, which treat the adatom alone, on a held slab, as a quantum harmonic oscillator. The prefactors haven't been checked against measurements, and an error of 0.1 eV in a barrier changes a rate 49-fold at 25 °C and 5.6-fold at 400 °C.", "hopping on the terrace": {"prefactor": "2.0e12, 2.0e12, 2.0e12, 2.0e12 (from vibrations of 1.6, 3.5 and 3.7 THz at the site, and 2.7 and 3.9 THz across the saddle)", "note": "The barrier is under 3 kT from 25 °C in RPBE, and from 100 °C in r²SCAN+rVV10, and from 250 °C in PBEsol. The motion is then no longer by separate hops, and the rate is only a scale.", "r²SCAN+rVV10": "5.3e10, 1.1e11, 2.5e11, 4.0e11", "PBEsol": "1.5e10, 3.9e10, 1.2e11, 2.3e11", "RPBE": "1.2e11, 2.1e11, 4.0e11, 5.7e11", "fastest_over_slowest": "8.2, 5.4, 3.3, 2.5"}, "hopping along the step's foot": {"prefactor": "1.9e12, 1.9e12, 1.9e12, 1.9e12 (from vibrations of 2.3, 3.0 and 3.6 THz at the site, and 3.4 and 3.8 THz across the saddle)", "r²SCAN+rVV10": "1.3e7, 1.4e8, 2.2e9, 9.9e9", "PBEsol": "4.0e6, 5.6e7, 1.1e9, 5.9e9", "RPBE": "1.9e7, 1.9e8, 2.7e9, 1.2e10", "fastest_over_slowest": "4.7, 3.5, 2.4, 2"}, "descending by a hop": {"prefactor": "1.7e12, 1.7e12, 1.7e12, 1.7e12 (from vibrations of 2.1, 3.3 and 3.6 THz at the site, and 3.2 and 4.6 THz across the saddle)", "r²SCAN+rVV10": "3.5e-3, 3.2e0, 7.3e3, 5.4e5", "PBEsol": "4.9e0, 1.0e3, 4.5e5, 1.3e7", "RPBE": "1.5e0, 4.0e2, 2.3e5, 7.9e6", "fastest_over_slowest": "1.4e3, 3.3e2, 62, 25"}, "descending by exchange": {"prefactor": "2.0e12, 2.0e12, 2.0e12, 2.0e12 (assumed to be that for hopping on the terrace, so these rates may be tenfold off or more)", "note": "The barrier is under 3 kT from 25 °C in r²SCAN+rVV10 and RPBE. The motion is then no longer by separate hops, and the rate is only a scale.", "r²SCAN+rVV10": "1.5e12, 1.6e12, 1.7e12, 1.8e12", "RPBE": "8.8e11, 1.0e12, 1.2e12, 1.4e12", "fastest_over_slowest": "1.7, 1.5, 1.4, 1.3"}}, "sites_and_saddles_in_r²SCAN+rVV10": {"terrace site": {"nearest_neighbours_A": "1 Mg at 2.45, 1 Mg at 2.46, 1 Mg at 2.74, 1 Mg at 2.85", "distance_beyond_the_edge's_row_A": -4.1, "height_over_the_edge's_row_A": 1.53, "most_displaced_atom_of_the_slab": "Mg, by 0.36 Å", "adatom's_Hirshfeld_moment_muB": 0.0, "change_in_the_work_function_eV": 0.02, "atoms_around_the_adatom_A": "Pd 0.00 0.00 0.00; Mg -1.02 -1.12 -1.93; Mg 0.88 1.97 -1.18; Mg 2.11 -0.89 -1.51; Mg -2.19 1.55 -0.95; Mg 0.67 0.53 -4.08"}, "saddle on the terrace": {"energy_over_the_terrace_site_eV": 0.093, "nearest_neighbours_A": "2 Mg at 2.49, 1 Mg at 2.52", "distance_beyond_the_edge's_row_A": -3.65, "height_over_the_edge's_row_A": 1.67, "most_displaced_atom_of_the_slab": "Mg, by 0.09 Å", "adatom's_Hirshfeld_moment_muB": 0.0, "change_in_the_work_function_eV": 0.02, "adatom's_rough_share_of_the_motion_along_the_path": 0.53, "atoms_around_the_adatom_A": "Pd 0.00 0.00 0.00; Mg -0.10 -1.41 -2.04; Mg 1.56 1.37 -1.38; Mg -1.68 1.32 -1.34; Mg 3.07 -1.35 -1.91; Mg -0.07 3.95 -0.76; Mg -3.27 -1.36 -1.94"}, "site at the brink": {"energy_over_the_terrace_site_eV": -0.145, "nearest_neighbours_A": "1 Mg at 2.47, 1 Mg at 2.48, 1 Mg at 2.71, 1 Mg at 2.73", "distance_beyond_the_edge's_row_A": -1.16, "height_over_the_edge's_row_A": 1.38, "most_displaced_atom_of_the_slab": "Mg, by 0.62 Å", "adatom's_Hirshfeld_moment_muB": 0.0, "change_in_the_work_function_eV": 0.05, "atoms_around_the_adatom_A": "Pd 0.00 0.00 0.00; Mg 0.91 2.02 -1.09; Mg -1.02 -1.38 -1.80; Mg -2.17 1.29 -0.99; Mg 2.10 -1.01 -1.42; Mg 0.64 0.35 -3.92"}, "saddle of the descent by a hop": {"energy_over_the_terrace_site_eV": 0.724, "nearest_neighbours_A": "2 Mg at 2.38", "distance_beyond_the_edge's_row_A": 0.6, "height_over_the_edge's_row_A": 0.9, "most_displaced_atom_of_the_slab": "Mg, by 0.47 Å", "adatom's_Hirshfeld_moment_muB": 0.0, "change_in_the_work_function_eV": 0.07, "adatom's_rough_share_of_the_motion_along_the_path": 0.89, "atoms_around_the_adatom_A": "Pd 0.00 0.00 0.00; Mg 2.03 -0.46 -1.16; Mg -2.03 -0.46 -1.16; Mg 0.00 1.05 -2.76; Mg 0.00 -2.66 -1.34; Mg 1.60 -1.55 -3.95; Mg -1.59 -1.55 -3.95"}, "saddle of the descent by exchange": {"energy_over_the_terrace_site_eV": -0.138, "nearest_neighbours_A": "1 Mg at 2.47, 1 Mg at 2.49, 1 Mg at 2.68, 1 Mg at 2.70", "distance_beyond_the_edge's_row_A": -1.09, "height_over_the_edge's_row_A": 1.22, "most_displaced_atom_of_the_slab": "Mg, by 0.84 Å", "adatom's_Hirshfeld_moment_muB": 0.0, "change_in_the_work_function_eV": 0.07, "adatom's_rough_share_of_the_motion_along_the_path": 0.37, "atoms_around_the_adatom_A": "Pd 0.00 0.00 0.00; Mg -0.79 2.15 -0.91; Mg 1.14 -1.51 -1.62; Mg -2.02 -1.15 -1.32; Mg 2.26 1.20 -0.89; Mg -0.52 0.25 -3.70; Mg -3.85 1.39 -0.94"}, "site at the step's foot": {"energy_over_the_terrace_site_eV": -0.926, "nearest_neighbours_A": "1 Mg at 2.48, 1 Mg at 2.67, 3 Mg at 2.68", "distance_beyond_the_edge's_row_A": 2.26, "height_over_the_edge's_row_A": -0.66, "most_displaced_atom_of_the_slab": "Mg, by 0.25 Å", "adatom's_Hirshfeld_moment_muB": 0.0, "change_in_the_work_function_eV": 0.05, "atoms_around_the_adatom_A": "Pd 0.00 0.00 0.00; Mg 0.01 -0.90 -2.31; Mg -1.54 -2.18 0.14; Mg 1.56 -2.17 0.14; Mg -1.57 1.72 -1.32; Mg 1.58 1.72 -1.32; Mg -3.17 -0.83 -2.12; Mg 3.19 -0.83 -2.12"}, "saddle along the step's foot": {"energy_over_the_terrace_site_eV": -0.62, "nearest_neighbours_A": "1 Mg at 2.51, 1 Mg at 2.54, 2 Mg at 2.58", "distance_beyond_the_edge's_row_A": 2.11, "height_over_the_edge's_row_A": -0.77, "most_displaced_atom_of_the_slab": "Mg, by 0.28 Å", "adatom's_Hirshfeld_moment_muB": 0.0, "change_in_the_work_function_eV": 0.03, "adatom's_rough_share_of_the_motion_along_the_path": 0.65, "atoms_around_the_adatom_A": "Pd 0.00 0.00 0.00; Mg 0.00 -2.49 0.38; Mg 0.00 2.09 -1.44; Mg -1.56 -0.71 -1.93; Mg 1.56 -0.71 -1.93; Mg -3.12 -2.16 0.29; Mg 3.13 -2.16 0.29; Mg -3.13 1.89 -1.19; Mg 3.14 1.89 -1.19"}, "rearranged structure": {"energy_over_the_terrace_site_eV": -1.43, "nearest_neighbours_A": "1 Mg at 2.53, 1 Mg at 2.57, 4 Mg at 2.78, 2 Mg at 2.89", "distance_beyond_the_edge's_row_A": -0.42, "height_over_the_edge's_row_A": -0.52, "most_displaced_atom_of_the_slab": "Mg, by 2.08 Å, with its neighbours 1 Pd at 2.53, 1 Mg at 3.04 Å", "adatom's_Hirshfeld_moment_muB": 0.0, "change_in_the_work_function_eV": -0.06, "atoms_around_the_adatom_A": "Pd 0.00 0.00 0.00; Mg 0.00 2.34 0.98; Mg 0.00 -0.91 -2.40; Mg 1.51 -2.33 0.04; Mg 2.68 0.34 0.63; Mg -2.69 0.33 0.63; Mg -1.52 -2.33 0.03; Mg 1.52 1.79 -1.68; Mg -1.53 1.79 -1.67; Mg 3.16 -0.87 -2.29; Mg -3.16 -0.87 -2.29"}}, "clean_surface": {"work_function_eV": {"r²SCAN+rVV10": 3.8, "PBEsol": 3.73, "RPBE": 3.61}}, "free_atom": {"moment_muB": {"r²SCAN+rVV10": 0.0, "PBEsol": 0.0, "RPBE": 0.0}}, "notes_on_the_results": {"doubts": ["The search met a structure in which the atom has gone beneath the surface, or displaced or reacted with its atoms, and which is 0.50 eV lower in r²SCAN+rVV10 and 0.53 eV lower in PBEsol. So any barriers are those of a metastable adatom. In r²SCAN+rVV10 that structure is the exchange's end."]}, "run_times": ["r²SCAN+rVV10 relaxation of a bulk metal in the DFT code (2 atoms): 15 s on 8 vCPUs (AMD EPYC).", "r²SCAN+rVV10 relaxation of a clean slab (108 atoms): 522 s on 16 vCPUs (AMD EPYC).", "search for sites and paths on the learned potential PET-MAD-S v1.6.0 (109 atoms): 330 s on 8 vCPUs (Intel Xeon).", "r²SCAN+rVV10 single points that steer the search in the DFT code, 9 runs (109 atoms): 16 to 22 s each on one H100.", "search for sites and paths on the learned potential PET-MAD-S v1.6.0, corrected to the DFT points so far, 9 runs (109 atoms): 166 to 798 s each on 8 vCPUs (Intel Xeon).", "r²SCAN+rVV10 points that settle a minimum, and its search for lower states, in the DFT code, 6 runs (109 atoms): 35 to 48 s each on one H100.", "r²SCAN+rVV10 points that settle a saddle, and its search for lower states, in the DFT code, 6 runs (109 atoms): 40 to 48 s each on one H100.", "r²SCAN+rVV10 single point of a clean slab, with the search for lower states, in the DFT code (108 atoms): 567 s on 16 vCPUs (Intel Xeon).", "r²SCAN+rVV10 states of a free atom in the DFT code (1 atoms): 108 s on 8 vCPUs (AMD EPYC).", "r²SCAN+rVV10 single points for the adatom's vibrations in the DFT code, 6 runs (109 atoms): 23 to 30 s each on one H100.", "PBEsol relaxation of a bulk metal in the DFT code (2 atoms): 7 s on 8 vCPUs (AMD EPYC).", "PBEsol relaxation of a clean slab, 2 runs (108 atoms): 67 to 362 s each on 16 vCPUs (AMD EPYC 9755, Intel Xeon Platinum 8488C).", "PBEsol single point of a clean slab, with the search for lower states, in the DFT code (108 atoms): 469 s on 16 vCPUs (AMD EPYC 9755).", "PBEsol states of a free atom in the DFT code (1 atoms): 14 s on 8 vCPUs (AMD EPYC).", "PBEsol points that settle a minimum, and its search for lower states, in the DFT code, 5 runs (109 atoms): 29 to 58 s each on one H100.", "PBEsol points that settle a saddle, and its search for lower states, in the DFT code, 7 runs (109 atoms): 29 to 43 s each on one H100.", "PBEsol single points that steer the search in the DFT code, 2 runs (109 atoms): 10 to 15 s each on one H100.", "RPBE relaxation of a bulk metal in the DFT code (2 atoms): 7 s on 8 vCPUs (AMD EPYC).", "RPBE relaxation of a clean slab, 2 runs (108 atoms): 47 to 486 s each on 16 vCPUs (AMD EPYC 9755, Intel Xeon Platinum 8488C).", "RPBE single point of a clean slab, with the search for lower states, in the DFT code (108 atoms): 495 s on 16 vCPUs (AMD EPYC 9755).", "RPBE states of a free atom in the DFT code (1 atoms): 18 s on 8 vCPUs (AMD EPYC).", "RPBE points that settle a minimum, and its search for lower states, in the DFT code, 3 runs (109 atoms): 29 to 47 s each on one H100.", "RPBE points that settle a saddle, and its search for lower states, in the DFT code, 6 runs (109 atoms): 29 to 67 s each on one H100."]}